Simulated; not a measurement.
{"formula": "ZrPt", "space_group": "Pm-3m", "property": "surface energy and work function", "of": {"face": "(1 1 0)", "termination": "ZrPt, with ZrPt at 2.36 Å beneath it as cut"}, "method": {"name": "r²SCAN on a slab", "program": "dft", "known_error": "In our r²SCAN tests, work functions were 0.2 eV too low on average and up to 0.7 (37 faces of 16 crystals), and five elements' mean surface energies within 21% of measurement; compounds' are untested."}, "notes": ["The surface stress is rough: in our test on one face of a metal, it went from 0.8 to 1.9 N/m with the mesh and the thickness.", "The cut breaks 25.3 Zr–Pt (2.89 Å), 12.7 Pt–Pt (3.34 Å) and 12.7 Zr–Zr (3.34 Å) bonds per nm², for the two new faces together.", "The slab is bare and stoichiometric. A learned potential (PET-OMat) chose its cut and starting positions, from which r²SCAN relaxed it, with its middle held. A reconstruction may have been missed, and no other thickness was tried.", "The values leave out spin–orbit coupling.", "The remaining notes are on the crystal's structure and ground state.", "A real form can lie above another if it is made at high pressure or temperature. DFT can also misrank two forms, as r²SCAN puts rutile above anatase, and hcp Co above bcc."], "caution": "Some of these results are doubtful; see the notes after them.", "values": {"surface_energy_J_per_m2": 1.31, "work_function_eV": 3.7, "tensile_surface_stress_averaged_over_directions_N_per_m": 4.5, "outer_atoms_move_out_from_slab_middle_A": {"Zr": 0.14, "Pt": -0.19}}, "structure": {"cell": {"a": 3.342}, "sites": [["Zr", "1a", 0, 0, 0], ["Pt", "1b", 0.5, 0.5, 0.5]], "relaxed_in": "r²SCAN", "starting_structure": "a calculated one from the Materials Project", "slab": {"atoms": 14, "thickness_A": 16.5, "surface_cell": {"a": 3.34, "b": 4.73, "gamma": 90.0}}}, "ground_state": {"method": "r²SCAN", "program": "dft", "energy_above_hull_meV_per_atom": 231, "magnetic_order": "none"}, "notes_on_the_results": {"notes": ["Relaxed in a learned potential, the crystal itself gains a little by distorting, which may have lowered this surface energy by up to 0.09 J/m².", "The remaining notes are on the crystal's structure and ground state.", "The crystal lies 231 meV per atom above another structure of this formula, one from the Materials Project in space group Cmcm."]}, "run_times": {"this_property": ["The learned potential PET-OMat, first guess at the structure, which DFT may not use (2 atoms): 8 s on 4 vCPUs (AMD EPYC).", "The learned potential PET-OMat, screening and relaxations of candidate slabs, 3 runs (at most 112 atoms): from 30 s (1 face) to 2.0 min (7 faces) on 16 vCPUs (AMD EPYC), summing to 3.0 min.", "r²SCAN relaxation in a fixed cell, 4 runs (cell with vacuum): from 21 s (14 atoms, 88 k-points, 5 steps) to 69 s (32 atoms, 40 k-points, 6 steps) on 16 vCPUs (Intel Xeon), summing to 2.3 min.", "r²SCAN single point, 4 runs (cell with vacuum): from 15 s (16 atoms, 144 k-points) to 74 s (32 atoms, 84 k-points) on 16 vCPUs (Intel Xeon), summing to 2.4 min.", "r²SCAN single point, 4 runs: from 22 s (4 atoms, 2,880 k-points) to 87 s (4 atoms, 2,856 k-points) on 4 vCPUs (Intel Xeon), summing to 3.1 min.", "Together these used 2.3 vCPU-hours.", "These runs were for 4 cuts of its faces together."]}}